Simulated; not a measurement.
{"material": "amorphous Al₅₈P₂₄Si₁₈ oxide", "family": "silicate glasses and oxynitrides", "design": {"base": "Al", "second": "Si", "second_percent": 18, "third": "P", "third_percent": 24, "fourth": null, "fourth_percent": 0, "nitrogen": 0}, "nominal_atomic_percent": {"Al": 20.49, "O": 64.66, "P": 8.48, "Si": 6.36}, "method": "One cell of this glass, which learned potentials quenched from the melt and DFT then relaxed. One cell's values scatter about the glass's. Springs kept the hot anions from pairing. So fast a quench leaves more disorder than a real glass has, and the composition may really crystallise or unmix. VASP then calculated the cells in r²SCAN+rVV10 at one k-point, without spin. A cell counts as relaxed if no force is over 0.15 eV/Å. A learned potential proposes how the ions follow a strain or a field, and directions in which it slides are pinned. That can leave one cell's modulus a fifth too high. The moduli are Voigt's averages, an upper bound. Neighbours are counted within 1.32 times the cation's usual distance to its three nearest anions, and their means are over the cations. The mean bond length averages each kind of bond's median. The formation energy is from the elements' crystals and molecules, whose runs had their own cutoff and k-meshes, with no correction. The electrons' responses are plain r²SCAN's. The spectrum is of independent electrons on a finer mesh, with the empty bands raised by HSE06's shift. Tauc's line is fitted where α is 30,000 to 200,000 per cm, and no gap is given where it ends well below the cells' lowest transitions. The index is at 633 nm, from ε∞ in a finite field, with that spectrum's dispersion.", "check_against_measurements": {"summary": "Against measurements on dense films and bulk glasses of oxides and oxynitrides, this method's mean error, and its root-mean-square error in a change, were: density 1% low and 5% (45 cases); Young's modulus 18% low and 21% (29 cases); index 1% high and 3% (34 cases); dielectric constant κ 3% low and 37% (76 cases); Tauc gap 13% low and 23% (31 cases, and 1 with no value). Over amorphous materials of all sorts, they were 1% high and 2% for 50 bond lengths, and 1% high and 13% for 53 coordination numbers. No formation energy or thermal conductivity was compared.", "properties": {"density": {"bar": "met", "least_change_taken_as_resolved": "12%"}, "Young's modulus": {"bar": "missed, with an error in a change of 21% (23% among films), against a bar of 11% and 64% for predicting no change", "least_change_taken_as_resolved": "26%"}, "refractive index": {"bar": "missed, with an error in a change of 4.1% among films, against a bar of 3.5% and 19% for predicting no change", "least_change_taken_as_resolved": "7%"}, "dielectric constant κ": {"bar": "missed, with an error in a change of 37% (45% among films), against a bar of 15% and 90% for predicting no change", "least_change_taken_as_resolved": "45%"}, "Tauc gap": {"bar": "missed, with an error in a change of 23%, against a bar of 9% and 39% for predicting no change", "least_change_taken_as_resolved": "26%"}, "mean bond length": {"bar": "missed, with an error in a change of 2.7% among films, against a bar of 2% and 22% for predicting no change", "least_change_taken_as_resolved": "4%"}, "mean coordination number": {"bar": "missed, with an error in a change of 13% (15% among films), against a bar of 10% and 69% for predicting no change", "least_change_taken_as_resolved": "17%"}}}, "atoms_in_the_cell": {"Al": 20, "O": 64, "P": 8, "Si": 7}, "density_g_per_cm3": 2.582, "youngs_modulus_gpa": 75.57, "mean_coordination": 4.114, "mean_bond_length_angstrom": 1.69, "formation_energy_ev_per_atom": -2.935, "static_dielectric_constant": 5.222, "refractive_index": 1.54, "tauc_gap_ev": 6.585, "bulk_modulus_gpa": 49.479, "shear_modulus_gpa": 30.338, "electronic_dielectric_constant": 2.342, "hse06_gap_between_levels_at_gamma_ev": 5.537, "failures": [], "structure_from_the_learned_potential": {"cubic_cell_side_angstrom": 10.875, "positions_angstrom": {"Al": [[6.537, 7.649, 8.574], [10.677, 8.012, 3.391], [9.337, 4.329, 3.025], [0.981, 6.838, 7.208], [7.361, 1.898, 3.821], [8.753, 9.821, 8.439], [1.912, 9.72, 0.083], [0.994, 2.95, 9.175], [2.612, 4.52, 10.171], [2.748, 1.895, 1.191], [7.846, 1.443, 9.719], [10.476, 1.834, 4.442], [8.443, 6.536, 10.176], [7.333, 9.189, 10.818], [3.786, 9.46, 4.032], [8.664, 10.224, 5.02], [5.205, 3.747, 5.428], [8.438, 1.41, 6.526], [7.969, 6.864, 2.242], [6.159, 4.301, 2.666]], "O": [[1.015, 2.64, 4.938], [7.377, 5.304, 7.425], [1.562, 10.713, 9.581], [8.375, 10.397, 10.146], [10.2, 7.254, 6.978], [4.189, 7.259, 9.352], [1.63, 5.788, 0.117], [9.595, 7.017, 2.601], [6.75, 1.224, 2.305], [1.375, 7.019, 8.871], [3.64, 3.165, 5.048], [7.737, 5.145, 2.676], [8.19, 0.623, 8.051], [7.449, 0.736, 5.146], [5.876, 3.16, 6.886], [2.136, 2.785, 10.689], [6.493, 6.31, 9.748], [8.432, 4.843, 10.733], [8.208, 8.056, 8.985], [1.986, 4.208, 8.595], [1.212, 5.522, 6.083], [6.227, 3.203, 4.031], [9.819, 0.66, 5.591], [8.4, 9.276, 6.617], [4.411, 1.372, 1.272], [7.471, 3.007, 8.955], [6.422, 9.68, 1.381], [1.767, 0.205, 1.303], [2.08, 8.161, 6.688], [6.407, 7.741, 2.949], [6.014, 3.309, 1.234], [1.067, 8.231, 0.125], [10.528, 9.983, 8.182], [8.022, 6.895, 5.423], [4.946, 7.115, 0.89], [3.602, 9.484, 10.841], [10.411, 4.99, 4.257], [4.902, 5.459, 2.81], [0.147, 0.724, 3.158], [3.705, 9.5, 8.19], [10.075, 3.97, 1.479], [3.747, 9.722, 5.76], [4.275, 4.841, 10.466], [8.841, 2.272, 0.14], [2.435, 10.523, 3.639], [2.413, 2.524, 2.719], [10.212, 6.648, 10.237], [7.87, 7.604, 0.641], [5.414, 9.989, 3.658], [5.692, 5.448, 5.337], [10.468, 3.705, 9.861], [0.484, 1.545, 8.208], [7.906, 9.663, 3.44], [8.482, 3.107, 6.53], [1.023, 7.034, 4.136], [2.003, 4.802, 3.832], [6.343, 1.213, 10.677], [9.848, 8.772, 4.779], [5.932, 9.066, 9.565], [3.776, 7.937, 3.211], [6.023, 7.501, 6.973], [1.819, 10.633, 7.09], [0.61, 9.279, 2.485], [9.026, 2.654, 3.694]], "P": [[9.422, 3.69, 0.099], [0.803, 0.067, 8.294], [0.823, 6.882, 10.289], [6.54, 9.397, 2.851], [2.844, 9.425, 6.919], [0.916, 5.573, 4.586], [1.219, 10.645, 2.74], [5.891, 1.777, 1.131]], "Si": [[4.989, 6.238, 10.389], [4.833, 6.995, 2.496], [6.725, 6.239, 6.235], [2.325, 3.186, 4.172], [4.304, 8.863, 9.584], [7.281, 3.645, 7.519], [9.142, 7.904, 6.025]]}}, "structure_relaxed_by_dft": {"cubic_cell_side_angstrom": 10.89, "positions_angstrom": {"Al": [[6.556, 7.653, 8.587], [10.691, 8.04, 3.4], [9.345, 4.329, 3.026], [0.99, 6.826, 7.225], [7.369, 1.902, 3.839], [8.762, 9.838, 8.455], [1.921, 9.718, 0.101], [1.008, 2.945, 9.189], [2.616, 4.515, 10.187], [2.757, 1.887, 1.185], [7.846, 1.44, 9.731], [10.493, 1.832, 4.435], [8.46, 6.545, 10.197], [7.344, 9.195, 10.834], [3.78, 9.481, 4.03], [8.671, 10.24, 5.03], [5.212, 3.777, 5.422], [8.462, 1.416, 6.539], [7.976, 6.882, 2.249], [6.175, 4.316, 2.675]], "O": [[1.017, 2.645, 4.923], [7.391, 5.317, 7.431], [1.556, 10.674, 9.597], [8.376, 10.414, 10.158], [10.228, 7.264, 6.982], [4.192, 7.265, 9.365], [1.627, 5.781, 0.113], [9.596, 7.062, 2.605], [6.752, 1.228, 2.324], [1.35, 7.041, 8.895], [3.651, 3.199, 5.022], [7.753, 5.159, 2.678], [8.215, 0.634, 8.065], [7.462, 0.744, 5.164], [5.863, 3.196, 6.894], [2.144, 2.776, 10.695], [6.502, 6.318, 9.765], [8.451, 4.841, 10.721], [8.226, 8.068, 9.006], [1.976, 4.226, 8.61], [1.202, 5.529, 6.072], [6.247, 3.219, 4.042], [9.835, 0.664, 5.59], [8.419, 9.295, 6.634], [4.423, 1.378, 1.28], [7.465, 3.001, 8.96], [6.453, 9.698, 1.387], [1.782, 0.204, 1.308], [2.105, 8.137, 6.715], [6.412, 7.757, 2.947], [6.029, 3.31, 1.253], [1.087, 8.22, 0.155], [10.532, 10.007, 8.186], [8.038, 6.919, 5.432], [4.962, 7.129, 0.885], [3.613, 9.495, 10.859], [10.42, 5.003, 4.243], [4.917, 5.472, 2.803], [0.156, 0.744, 3.146], [3.716, 9.495, 8.196], [10.068, 3.969, 1.474], [3.736, 9.716, 5.761], [4.275, 4.849, 10.49], [8.837, 2.275, 0.131], [2.432, 10.546, 3.643], [2.418, 2.532, 2.705], [10.226, 6.661, 10.287], [7.87, 7.609, 0.644], [5.409, 10.003, 3.646], [5.711, 5.473, 5.332], [10.487, 3.681, 9.879], [0.522, 1.526, 8.23], [7.899, 9.677, 3.466], [8.474, 3.113, 6.539], [1.017, 7.044, 4.128], [1.986, 4.812, 3.817], [6.358, 1.219, 10.711], [9.864, 8.797, 4.789], [5.945, 9.068, 9.585], [3.774, 7.958, 3.2], [6.038, 7.516, 6.987], [1.815, 10.604, 7.107], [0.606, 9.308, 2.498], [9.035, 2.655, 3.699]], "P": [[9.431, 3.685, 0.089], [0.811, 0.043, 8.312], [0.822, 6.887, 10.317], [6.544, 9.414, 2.855], [2.854, 9.408, 6.93], [0.908, 5.587, 4.578], [1.221, 10.67, 2.74], [5.902, 1.78, 1.146]], "Si": [[4.993, 6.244, 10.401], [4.835, 7.012, 2.492], [6.742, 6.258, 6.241], [2.325, 3.199, 4.156], [4.312, 8.872, 9.597], [7.276, 3.657, 7.532], [9.164, 7.923, 6.038]]}}, "run_times": ["melt and quench on the learned potential PET-MAD-S 1.6 (with VASP's single points, to correct its pressure), 6 runs (96 to 102 atoms): 4,772 to 9,755 s each on 4 vCPUs (AMD EPYC, Intel Xeon).", "r²SCAN+rVV10 relaxation in VASP, 6 runs (96 to 102 atoms): 311 to 478 s each on 16 vCPUs (AMD EPYC, Intel Xeon).", "r²SCAN response to a field in VASP, 4 runs (99 to 102 atoms): 821 to 1,892 s each on 16 vCPUs (AMD EPYC).", "r²SCAN+rVV10 force constants in VASP, 4 runs (99 to 102 atoms): 552 to 767 s each on 16 vCPUs (AMD EPYC).", "r²SCAN+rVV10 elastic constants in VASP, 6 runs (96 to 102 atoms): 549 to 1,217 s each on 16 vCPUs (AMD EPYC, Intel Xeon).", "HSE06 levels in VASP, 4 runs (99 to 102 atoms): 102 to 192 s each on 16 vCPUs (AMD EPYC, Intel Xeon).", "r²SCAN optical spectrum in VASP, 4 runs (99 to 102 atoms): 486 to 675 s each on 16 vCPUs (AMD EPYC).", "r²SCAN response to a field in VASP (again, by damped steps, as the Born charges had missed their sum rule) (102 atoms): 2,333 s on 16 vCPUs (AMD EPYC)."]}